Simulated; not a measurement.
{"formula": "Cu2P7", "space_group": "C2/m", "property": "point defect", "of": {"defect": "O on P's site", "site": ["P", "8j", 0.1195, 0.3425, 0.1692]}, "method": {"name": "r²SCAN supercell at one k-point, searched from several starting structures in PBEsol, corrected for its size, and set against HSE06's band edges", "program": "VASP 6.6.1, with our DFT code for the band edges and the permittivity, and pydefect 0.10.1 for the correction"}, "notes": ["O₂ is taken as no richer than at 1000 K and 1 bar, and all else is at 0 K.", "Only the nearest neighbours are listed, so longer bonds may be left out."], "caution": "Some of these results are doubtful; see the notes after them.", "structure": {"cell": {"a": 12.646, "b": 7.243, "c": 14.646, "beta": 107.51}, "sites": [["Cu", "4i", 0.0337, 0, 0.3557], ["Cu", "4i", 0.1562, 0, 0.9669], ["Cu", "4i", 0.2813, 0, 0.5732], ["Cu", "4i", 0.3809, 0, 0.2061], ["P", "4i", 0.1042, 0, 0.796], ["P", "4i", 0.2233, 0, 0.4074], ["P", "4i", 0.3462, 0, 0.0442], ["P", "4i", 0.472, 0, 0.6445], ["P", "8j", 0.0192, 0.2538, 0.5781], ["P", "8j", 0.0924, 0.2646, 0.0181], ["P", "8j", 0.1195, 0.3425, 0.1692], ["P", "8j", 0.2017, 0.2422, 0.6225], ["P", "8j", 0.2053, 0.2346, 0.7758]], "relaxed_in": "r²SCAN", "starting_structure": "a calculated one from the Materials Project"}, "values": {"host_band_gap_eV": 1.29, "stable_charges": [0, -1], "further_charges_may_be_stable": true, "transition_levels": [{"charges": "0/-1", "above_valence_band_eV": null, "below_conduction_band_eV": null}], "formation_energy_with_fermi_level_at_valence_band_top_eV": {"0": null, "-1": 2.55}, "formation_energy_with_fermi_level_in_mid_gap_eV": 1.91, "growth_for_these_energies": {"favours_the_defect": "most", "chemical_potentials_from_elements_at_0_K_eV": {"O": -2.92, "P": -0.12}, "in_equilibrium_with": ["solid CuP₂ from the Materials Project", "solid P₂O₅ from the Materials Project"]}, "unpaired_electrons": {"0": 1, "-1": 0}}, "ground_state": {"method": "r²SCAN", "program": "our DFT code", "energy_above_hull_meV_per_atom": 0, "magnetic_order": "none"}, "notes_on_the_results": {"notes": ["Charges from +1 to −1 were calculated, in a supercell of 108 atoms whose images lie 12.6 Å apart. There, at one mean-value k-point, away from Γ, VASP relaxed twelve defect structures with PBEsol, and then, with r²SCAN, the best at each charge that the defect held. A relaxation stops, often at its first step in the second functional, once it is predicted to gain under 4 meV more in the first or 8 meV in the second, and that gain is counted. One that runs out of steps may have up to 50 meV left. The size correction (after Kumagai and Oba) uses a static permittivity of 12.8 to 13.3 by axis. Of three sites it is on the one that is lowest at a charge of +1, by 0.71 and 0.75 eV in PBEsol. Its other charges were started only there, and on another site its levels may differ. Of the nine sites that P has, only three were calculated.", "Aligned by the mean electrostatic potential, HSE06's valence-band top lies 0.43 eV below r²SCAN's, and its conduction-band bottom 0.04 eV above r²SCAN's, whose gap is 0.82 eV with the supercell's settings. Unless it is said below, a deep level stays put while those edges move, so its depth changes by that edge's shift.", "At a charge of 0 the hole has a wide orbital made of the band's own states, so that hole's energy is counted from the valence-band top, and moves with it from r²SCAN to HSE06. It isn't clear whether one of its orbitals shifts with a band edge from r²SCAN to HSE06, which leaves its acceptor level (between 0.41 and 0.83 eV above the valence-band top) unsettled.", "At a charge of 0, with one unpaired electron and 40% of the atoms' spin on one P, it has 2 P at 1.68 Å, where P had 3 P at 2.19 to 2.28 Å (of which 1 P is now 3.39 Å away), and lies 0.8 Å off the site. At a charge of −1, it has 2 P at 1.67 Å, where P had 3 P at 2.19 to 2.28 Å (of which 1 P is now 3.36 Å away), and lies 0.8 Å off the site.", "At a charge of 0 the defect can capture an electron from the conduction-band bottom, which frees 0.88 eV. Its luminescence isn't settled, since its level (0/−1) turns on whether one of its orbitals moves with a band edge, which is in doubt, so these numbers are only for information. The atoms then move, by 1.1 amu^½ Å in mass-weighted distance, and give 0.07 eV to phonons, so the emission peaks at 0.81 eV. They relax too little within the cell for the phonons' energy to be told from noise, but by a classical estimate the band is 0.14 eV wide at half its height at 300 K. As it came, that energy is 30 meV, for a Huang–Rhys factor of 2.3, which is only for information. The two states' parabolas cross 2.5 eV up, which is the classical barrier to capture without light. Any error in HSE06's gap passes into these energies.", "The charge +1 would be stable if its energy weren't taken to move with the valence-band top from r²SCAN to HSE06. In our runs HSE06 gave about two thirds of such defects a positive charge, so any level near that band may be wrong, and +1 may be stable.", "These numbers aren't settled, and are only for information. With the Fermi level at the valence-band top, the formation energy came out at 2.14 eV at a charge of 0. Counted from the valence-band top, the runs put the level (0/−1) at 0.41 eV.", "With the Fermi level at the valence-band top, the formation energy is 2.32 eV at a charge of +1. By these runs that charge is never stable, and in a larger cell the defect may not keep it.", "The remaining notes are on the crystal's structure and ground state.", "At its size, the gap in r²SCAN is typically 20 to 40% too narrow, by our tests, and can be under half the real one."], "on_the_method": {"known_error": "Twenty donors' levels were 0.15 eV from measured ones on average, but the seven deeper than 0.1 eV were 0.4 off and the worst 1.4; formation energies were 0.5 eV off for Schottky and Frenkel pairs, nearly all in halides, and a like calculation of neutral oxygen vacancies was 0.8 eV off."}}, "run_times": {"this_property": ["Our DFT code, r²SCAN single point (36 atoms, 15 k-points): 27 s on 4 vCPUs (Intel Xeon Platinum 8223CL).", "Our DFT code, HSE06 single point with band energies (36 atoms, 30 k-points, bands at 1 k-point): 8.2 min on 32 vCPUs (Intel Xeon).", "Our DFT code, r²SCAN single point with band energies (36 atoms, 32 k-points, bands at 4 k-points): 19 s on 4 vCPUs (AMD EPYC 9R45).", "Our DFT code, r²SCAN DFPT Γ-point phonons, permittivity and Born charges with their ground state (36 atoms, 64 k-points, further k-points of its own for the field's response): 10 min on 16 vCPUs (Intel Xeon 6975P-C).", "pydefect, finite-size charge corrections, 13 runs: 2 to 3 s each on 4 vCPUs, summing to 30 s.", "Its runs, timed or not, include those on the perfect crystal, and any on an element, but not those behind its hull of competing phases."]}}